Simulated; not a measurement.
{"title": "A matched pair for the selective deposition of HfO₂: Hf(MeCp)₂Me₂, with SiMe₃(NMe₂) as the inhibitor, on Cu(111) and on HfO₂", "precursor": "Hf(MeCp)₂Me₂ [dimethylbis(methylcyclopentadienyl)hafnium]", "inhibitor": "SiMe₃(NMe₂) [(dimethylamino)trimethylsilane]", "co-reactant": "H₂O [water]", "series": ["Selective deposition: each precursor, after SiMe₃(NMe₂) [(dimethylamino)trimethylsilane], on two surfaces. The first is bare Cu(111), and the second is amorphous HfO₂ with 6.7 OH per nm²", "Selective deposition: Hf(MeCp)₂Me₂ [dimethylbis(methylcyclopentadienyl)hafnium], after each inhibitor, on two surfaces. The first is bare Cu(111), and the second is amorphous HfO₂ with 6.7 OH per nm²"], "method": "Plane-wave PAW DFT, on periodic slabs. Learned potentials quenched any glass and proposed the poses and paths, and r²SCAN+rVV10 refined the lowest, so it gives the structures, bond lengths and charges. The other functionals' energies are single points on those structures, with hybrids only where the slab has a gap. A lower pose or path may exist, and only a few sorts of first reaction were searched. On a layer those were up to three sorts at what is left of the surface, and one attack on the inhibitor.", "known_errors": "Such calculations failed our test of whether they predict a measured selectivity. A kinetic rule, which we fixed beforehand, turned their energies into a call of growth on one surface, on the other, or with no selectivity. It was right for 22 of 50 published cases (44%), where always saying “no selectivity” is right for 25. Of the 25 selective cases it got 6 and had 3 backwards, and it called 9 of the other 25 selective. Where all the functionals agreed it was right for 19 of 38. On 24 further cases it got 11, as does that same guess. This tests the slabs, the energies and that rule together, and says nothing of any one energy's accuracy. The simpler comparisons of rates that are given here weren't tested themselves, and neither they nor the methods' agreement should be read as a forecast of whether or where a film grows. Each surface is one small, ideal patch, which is taken to stay as it is. A rate is that of the most reactive site that was found, however scarce, so a face with few such sites can seem as reactive as one with many. Steps, grain boundaries, dirt, later reactions, the precursor's decomposition in the gas and the growth of nuclei are left out, so a ratio of first steps' rates isn't a film's selectivity. This method's transition states missed our check against measurements: r²SCAN+rVV10 put 18 of 19, mostly of small molecules on silicon and metals, lower against the gas than experiments do, and was off by 0.38 eV on average (76% of their mean size, or 3.7 decades in a rate at 250 °C), and rev-vdW-DF2 by 0.30 eV (59%). A second check judged r²SCAN+rVV10's mean errors by pass marks that we fixed beforehand. Its measurements are mostly of small molecules, and its desorptions mostly of weakly bound ones, near 200 K. The 55 free-energy barriers to desorption from metals were 22% off, mostly too high, which passes, but is no better than guessing one value for all (rev-vdW-DF2 was 30% off, mostly too low, and misses). Without Au and Ag r²SCAN+rVV10's error is 32%, which would miss. The 31 on bare oxides and graphite were 18% off, which passes (rev-vdW-DF2 was 29% off, and misses). The 20 prefactors of desorption were 1.5 decades off, mostly too high, which only just passes, but is no better than guessing one value for all. The 16 free-energy barriers to a first reaction on metals were 26% off, mostly too low, which misses (rev-vdW-DF2 was 26% off, mostly too low, and misses). The 14 free-energy barriers to a layer's decomposition on metals were 51% off, mostly too high, which misses, and is no better than guessing one value for all (rev-vdW-DF2 was 50% off, and misses). The worst was four times too high, in a perfect layer that left its fragments no free site, and 3 more layers gave no value. The 10 chances that a precursor reacts at a collision were 4.2 decades off, too high in 8, which misses, and is no better than guessing one value for all (rev-vdW-DF2 was 4.0 decades off, too high in 8, and misses). About half of those references are our estimates from the dose that saturates a face, whereas the calculation is for its best site. The 12 chances that H₂ or CH₄ reacts at a collision with a metal were 1.6 decades off, too high in 12, which passes (rev-vdW-DF2 was 1.0 decades off, too high in 10, and passes). The 43 full layers' densities were 27% off, which misses. On metals the outcome was right for 42 of 43 molecules that react on heating, and 18 of 27 that leave whole, which misses. Another 5 of its slowest cases hadn't ended. No rate was checked for a precursor of Mo, Ru or Hf, on a native oxide, or for any precursor on a layer.", "definitions": "Energies are electronic ones, in eV, with no zero-point term. A binding energy, a top and a reaction energy count from the surface and the molecule apart, and are negative where they lie lower. A reaction's top is its highest saddle, or what stands in for one, and its products may lie higher still. Its barrier is that top above the whole molecule's bound state, as it's given. No barrier was searched between that state and the gas or a path's start, so the desorption barrier is taken as the binding's size. A reaction's values are those of the site where its path was followed, and its product may lie lower at another. A table of the fastest reaction's rates takes each method's own fastest at each temperature. But on a layer each reaction's way in from the gas was followed too, and gives the top where it's the harder step. A layer's loss counts from the intact layer, with any co-reactant apart. It's that of one of the better-held molecules, so a weaker one may go sooner, and the last ones later. A method that has no value for it is given r²SCAN+rVV10's in the fates. Those and the uptakes are a freshly dosed layer's, before any co-reactant. A star marks what is bound to the surface, and ·H a molecule or ligand that has taken up a hydrogen.", "rates": {"about": "Rates are by transition-state theory, from each named method's energies on r²SCAN+rVV10's structures, with a value for each temperature. The spread is the range of the methods' logarithms. rev-vdW-DF2 and optB88-vdW are close kin, so their agreement shows little. Gases are ideal, with their translation, rigid rotation, symmetry number and spin. Calculated vibrations are r²SCAN+rVV10's harmonic ones, of the whole molecule and of the surface's light atoms that it engages. A small imaginary one counts as real, and any under 50 cm⁻¹ is raised to that. Estimated vibrations come from a rule of ours, which turns a gas's rigid motions into soft vibrations and is fitted to calculated ones, so their prefactors are only typical ones. On 919 calculated states, most of them outside that fit, it misses the free energy's thermal part by 12% on average (about 13-fold in a rate at 280 °C), and by far more with bulky ligands, so it's shifted to match a like calculated state where there is one. For a bulky precursor that is bonded or reacting on an insulator's layer, that shift instead comes from fits of ours to how tightly its structure is held, made on about 4,000 calculated states. With each face left out in turn, they miss those states' thermal part by 5% on average (about threefold in a rate at 250 °C). They're less sure in the most crowded states, and at a top that is no saddle. Where a large freed ligand's level on a layer has only an estimate, that is corrected by its mean miss on the clean faces for which we calculated the vibrations. Every site is taken to cover 0.2 nm², to match the calculated one, to ignore its neighbours and to trap each molecule that strikes it while it's empty. Desorption follows from that by detailed balance. “At once” marks a constant over kT/h, about 10¹³ s⁻¹, where this theory fails and no spread is given. A reaction's rate is how fast an unreacted site is converted for good, if that were its only reaction. A product can fall back until its by-product leaves, or until a further step uses it up, which is assumed to take a second. Only the time that a site spends unreacted is counted, so a rate can exceed that step's. A layer's group that leaves as a molecule counts as lost only once it's in the gas. An H atom that splits off an arriving molecule on a metal is assumed not to return. The rate includes the wait for a molecule, so it can't exceed the collisions, and methods that all reach that limit may still differ on the barrier. Tunnelling, other conformers and a weakly bound molecule's free gliding are left out, so the spread isn't the whole error. These are single steps on an ideal face, and not rates of growth.", "celsius": [150, 250, 350], "pressures_Pa": {"precursor": 10, "inhibitor": 100, "co-reactant": 100}}, "surfaces": {"Cu(111)": {"is": "bare Cu(111)", "work_function_eV": {"r²SCAN+rVV10": 4.94}}, "HfO₂": {"is": "amorphous HfO₂ with 6.7 OH per nm²", "note": "This is one patch of 1.2 nm² of one glass, whose sites differ from each other and from other patches'.", "slab's_band_edges_from_the_vacuum_eV": {"r²SCAN+rVV10": {"highest_filled": -5.69, "lowest_empty": -1.4}, "HSE06-D3(BJ)": {"highest_filled": -6.39, "lowest_empty": -1.07}}}}, "precursor_on_the_clean_surfaces": {"Cu(111)": {"cell": "1.48 nm², 108 atoms before the gas, 3×3 k-points and 510 eV", "whole_molecule": {"held_by": "no bond or hydrogen bond, going by distances", "shortest_distances_Å": {"its H to the face's Cu": 2.05}, "bader_charge_of_the_bound_molecule_e": 0.04, "binding_energy_eV": {"r²SCAN+rVV10": -1.14, "rev-vdW-DF2": -0.84, "optB88-vdW": -1.02, "spread": "0.30 eV (26%)"}, "vibrations": "calculated", "desorption": {"log10_prefactor_per_second_at_250_C": 17.0, "log10_rate_constant_per_second": {"r²SCAN+rVV10": [4.0, 6.5, 8.2], "rev-vdW-DF2": [7.6, 9.4, 10.6], "optB88-vdW": [5.4, 7.7, 9.1], "spread": [3.6, 2.9, 2.4]}}}, "fastest_reaction_by_r²SCAN+rVV10_at_250_C": {"equation": "Hf(MeCp)₂Me₂ → C₁₄H₁₉Hf* + H*, by C–H scission", "doubts": ["Some of these results are doubtful; see the notes after them."], "sort": "scission of one of its C–H bonds", "lengths_at_its_top_Å": {"C–H, parting": 1.65}, "bader_charge_of_the_gas's_atoms_at_its_end_e": -0.73, "barrier_eV": {"r²SCAN+rVV10": 1.26, "rev-vdW-DF2": 1.38, "optB88-vdW": 1.51, "spread": "0.25 eV (20%)"}, "reaction_energy_eV": {"r²SCAN+rVV10": -0.95, "rev-vdW-DF2": -0.36, "optB88-vdW": -0.43, "spread": "0.59 eV (62%)"}, "vibrations": "calculated", "log10_prefactor_per_second_at_250_C": 12.7, "notes_on_the_results": {"doubts": ["By r²SCAN+rVV10 at 250 °C its H could return within a second, so its rate holds only if that H is carried off.", "Its reaction energy is that of a lower form of the product, to which no way was calculated."]}}, "log10_rate_of_the_fastest_reaction_per_site_per_second": {"r²SCAN+rVV10": [-0.9, -0.5, -0.5], "rev-vdW-DF2": [-5.5, -4.6, -3.9], "optB88-vdW": [-5.0, -4.1, -3.5], "spread": [4.6, 4.1, 3.4]}, "other_reactions": [{"equation": "Hf(MeCp)₂Me₂ → Hf(MeCp)₂Me* + Me*", "r²SCAN+rVV10": {"reaction_energy_eV": -1.13}, "notes_on_the_results": {"doubts": ["At 250 °C its product mostly falls back."]}}, {"equation": "Hf(MeCp)₂Me₂ → Hf(MeCp)Me₂* + MeCp*", "doubts": ["Some of these results are doubtful; see the notes after them."], "r²SCAN+rVV10": {"reaction_energy_eV": -1.25}, "notes_on_the_results": {"doubts": ["Its saddle is very loose, or another motion's.", "Its reaction energy is that of a lower form of the product, to which no way was calculated."]}}]}, "HfO₂": {"cell": "1.19 nm², 105 atoms before the gas, 1×1 k-points and 540 eV", "doubts": ["Some of these results are doubtful; see the notes after them."], "whole_molecule": {"held_by": "no bond or hydrogen bond, going by distances", "shortest_distances_Å": {"its C to the face's Hf": 3.02}, "bader_charge_of_the_bound_molecule_e": 0.02, "binding_energy_eV": {"r²SCAN+rVV10": -1.41, "rev-vdW-DF2": -1.16, "optB88-vdW": -1.53, "HSE06-D3(BJ)": -1.71, "ωB97M-V": -1.56, "spread": "0.55 eV (39%)"}, "vibrations": "calculated", "desorption": {"log10_prefactor_per_second_at_250_C": 18.1, "log10_rate_constant_per_second": {"r²SCAN+rVV10": [2.6, 5.5, 7.5], "rev-vdW-DF2": [5.6, 8.0, 9.6], "optB88-vdW": [1.1, 4.4, 6.6], "HSE06-D3(BJ)": [-1.0, 2.7, 5.1], "ωB97M-V": [0.9, 4.2, 6.4], "spread": [6.6, 5.3, 4.5]}}}, "fastest_reaction_by_r²SCAN+rVV10_at_250_C": {"equation": "O–H* + Hf(MeCp)₂Me₂ → O–Hf(MeCp)₂Me* + CH₄", "doubts": ["Its top is the highest structure on the lowest way through all that DFT's search calculated, and may be no true saddle.", "Some of these results are doubtful; see the notes after them."], "sort": "exchange of its Me with the face's O–H", "lengths_at_its_top_Å": {"O–H, parting": 1.13, "Hf–C, parting": 2.61, "H–C, forming": 1.47, "Hf–O, forming": 2.18}, "barrier_eV": {"r²SCAN+rVV10": 0.9, "rev-vdW-DF2": 0.87, "optB88-vdW": 0.94, "HSE06-D3(BJ)": 1.08, "ωB97M-V": 1.12, "spread": "0.25 eV (28%)"}, "reaction_energy_with_the_by_product_in_the_gas_eV": {"rev-vdW-DF2": -2.28, "optB88-vdW": -2.51, "HSE06-D3(BJ)": -2.51, "ωB97M-V": -2.4}, "the_same_with_the_product_settled_to_a_lower_form_which_the_rates_do_not_use_eV": {"r²SCAN+rVV10": -2.57, "rev-vdW-DF2": -2.41, "optB88-vdW": -2.68, "HSE06-D3(BJ)": -2.67, "ωB97M-V": -2.57, "spread": "0.27 eV (11%)"}, "desorption_barrier_of_the_by_product_eV": {"r²SCAN+rVV10": 0.27, "rev-vdW-DF2": 0.23, "optB88-vdW": 0.33, "HSE06-D3(BJ)": 0.31, "ωB97M-V": 0.3, "spread": "0.10 eV (37%)"}, "vibrations": "calculated", "log10_prefactor_per_second_at_250_C": 11.0, "notes_on_the_results": {"doubts": ["An approximate top stands in for its transition state, so its rate is rough."]}}, "log10_rate_of_the_fastest_reaction_per_site_per_second": {"r²SCAN+rVV10": [1.1, 1.5, 0.8], "rev-vdW-DF2": [-0.1, -0.7, -1.1], "optB88-vdW": [0.5, 2.1, 1.4], "HSE06-D3(BJ)": [-1.1, 1.2, 1.6], "ωB97M-V": [-1.6, 0.5, 0.1], "spread": [2.7, 2.8, 2.7]}, "other_reactions": [{"equation": "O–H* + Hf(MeCp)₂Me₂ → O–Hf(MeCp)Me₂* + MeCpH", "doubts": ["Some of these results are doubtful; see the notes after them."], "r²SCAN+rVV10": {"reaction_energy_with_the_by_product_in_the_gas_eV": -0.4}, "notes_on_the_results": {"doubts": ["On its path the molecule comes near its periodic image, so the values include that contact.", "A path with a saddle 0.18 eV lower was passed over, for its poorer product or its other stages."]}}, {"equation": "Hf(MeCp)₂Me₂ → Hf(MeCp)₂Me* + Me*", "doubts": ["Some of these results are doubtful; see the notes after them."], "r²SCAN+rVV10": {"reaction_energy_eV": -1.11}, "notes_on_the_results": {"doubts": ["At 250 °C its product mostly falls back.", "A path with a saddle 0.24 eV lower was passed over, for its poorer product or its other stages.", "Its reaction energy is that of a lower form of the product, to which no way was calculated."]}}], "notes_on_the_results": {"doubts": ["The bound molecule comes within 2.6 Å of its periodic image, so its energy includes that contact."]}}}, "inhibitor_on_the_clean_surfaces": {"Cu(111)": {"cell": "0.88 nm², 64 atoms before the gas, 4×4 k-points and 510 eV", "whole_molecule": {"held_by": "no bond or hydrogen bond, going by distances", "shortest_distances_Å": {"its N to the face's Cu": 2.36}, "its_most_stretched_bond": "Si–N, by 4%", "bader_charge_of_the_bound_molecule_e": 0.0, "binding_energy_eV": {"r²SCAN+rVV10": -0.93, "rev-vdW-DF2": -0.66, "optB88-vdW": -0.81, "spread": "0.27 eV (29%)"}, "vibrations": "calculated", "desorption": {"log10_prefactor_per_second_at_250_C": 18.0, "log10_rate_constant_per_second": {"r²SCAN+rVV10": [7.8, 9.7, 11.0], "rev-vdW-DF2": [11.0, 12.4, "at once"], "optB88-vdW": [9.2, 10.9, 12.0], "spread": [3.2, 2.7, null]}}}, "fastest_reaction_by_r²SCAN+rVV10_at_250_C": {"equation": "SiMe₃(NMe₂) → C₅H₁₄NSi* + H*, by C–H scission", "doubts": ["Some of these results are doubtful; see the notes after them."], "sort": "scission of one of its C–H bonds", "lengths_at_its_top_Å": {"C–H, parting": 2.1}, "bader_charge_of_the_gas's_atoms_at_its_end_e": -0.26, "barrier_eV": {"r²SCAN+rVV10": 0.96, "rev-vdW-DF2": 0.87, "optB88-vdW": 0.94, "spread": "0.09 eV (9%)"}, "top_eV": {"r²SCAN+rVV10": 0.03, "rev-vdW-DF2": 0.21, "optB88-vdW": 0.13, "spread": "0.18 eV"}, "reaction_energy_eV": {"r²SCAN+rVV10": -0.37, "rev-vdW-DF2": -0.09, "optB88-vdW": -0.17, "spread": "0.28 eV (76%)"}, "vibrations": "calculated", "log10_prefactor_per_second_at_250_C": 13.2, "notes_on_the_results": {"doubts": ["By r²SCAN+rVV10 at 250 °C its H could return within a second, so its rate holds only if that H is carried off."]}}, "log10_rate_of_the_fastest_reaction_per_site_per_second": {"r²SCAN+rVV10": [0.8, 0.7, 0.7], "rev-vdW-DF2": [-1.3, -1.0, -0.8], "optB88-vdW": [-0.3, -0.2, -0.1], "spread": [2.1, 1.7, 1.5]}, "other_reactions": [{"equation": "SiMe₃(NMe₂) → SiMe₃* + NMe₂*", "r²SCAN+rVV10": {"reaction_energy_eV": -0.45}}]}, "HfO₂": {"cell": "1.19 nm², 105 atoms before the gas, 1×1 k-points and 540 eV", "whole_molecule": {"held_by": "1 bond between its N and the face's Hf", "shortest_distances_Å": {"its N to the face's Hf": 2.73}, "its_most_stretched_bond": "Si–N, by 4%", "bader_charge_of_the_bound_molecule_e": 0.02, "binding_energy_eV": {"r²SCAN+rVV10": -1.17, "rev-vdW-DF2": -0.89, "optB88-vdW": -1.18, "HSE06-D3(BJ)": -1.27, "ωB97M-V": -1.31, "spread": "0.42 eV (36%)"}, "vibrations": "calculated", "desorption": {"log10_prefactor_per_second_at_250_C": 19.3, "log10_rate_constant_per_second": {"r²SCAN+rVV10": [6.9, 9.3, 10.9], "rev-vdW-DF2": [10.4, 12.1, "at once"], "optB88-vdW": [6.9, 9.3, 10.9], "HSE06-D3(BJ)": [5.8, 8.4, 10.1], "ωB97M-V": [5.3, 8.0, 9.8], "spread": [5.1, 4.1, null]}}}, "fastest_reaction_by_r²SCAN+rVV10_at_250_C": {"equation": "O–H* + SiMe₃(NMe₂) → O–SiMe₃* + HNMe₂", "sort": "exchange of its NMe₂ with the face's O–H", "lengths_at_its_top_Å": {"O–H, parting": 1.67, "H–N, forming": 1.04, "Si–O, forming": 1.85}, "barrier_eV": {"r²SCAN+rVV10": 0.76, "rev-vdW-DF2": 0.59, "optB88-vdW": 0.73, "HSE06-D3(BJ)": 0.84, "ωB97M-V": 0.98, "spread": "0.39 eV (51%)"}, "top_eV": {"r²SCAN+rVV10": -0.41, "rev-vdW-DF2": -0.29, "optB88-vdW": -0.45, "HSE06-D3(BJ)": -0.43, "ωB97M-V": -0.33, "spread": "0.16 eV (39%)"}, "reaction_energy_with_the_by_product_in_the_gas_eV": {"r²SCAN+rVV10": -0.96, "rev-vdW-DF2": -0.85, "optB88-vdW": -0.94, "HSE06-D3(BJ)": -1.02, "ωB97M-V": -0.95, "spread": "0.17 eV (18%)"}, "desorption_barrier_of_the_by_product_eV": {"r²SCAN+rVV10": 0.95, "rev-vdW-DF2": 0.84, "optB88-vdW": 1.01, "HSE06-D3(BJ)": 0.97, "ωB97M-V": 0.93, "spread": "0.17 eV (18%)"}, "vibrations": "calculated", "log10_prefactor_per_second_at_250_C": 11.8}, "log10_rate_of_the_fastest_reaction_per_site_per_second": {"r²SCAN+rVV10": [1.0, 0.4, -0.1], "rev-vdW-DF2": [-0.4, -0.8, -1.0], "optB88-vdW": [1.5, 0.7, 0.2], "HSE06-D3(BJ)": [1.0, 0.5, 0.0], "ωB97M-V": [-0.3, -0.4, -0.8], "spread": [1.9, 1.5, 1.2]}, "other_reactions": [{"equation": "SiMe₃(NMe₂) → SiMe₃* + NMe₂*, with further changes of bonds", "doubts": ["Some of these results are doubtful; see the notes after them."], "r²SCAN+rVV10": {"reaction_energy_eV": -1.41}, "notes_on_the_results": {"doubts": ["Bonds other than its own changed too, and the energies include that.", "Its reaction energy is that of a lower form of the product, to which no way was calculated."]}}]}}, "inhibitor_layers": {"Cu(111)": {"form": "a layer of SiC₅H₁₄N from SiMe₃(NMe₂), held by C–Cu bonds (SiMe₃(NMe₂) → SiC₅H₁₄N* + ½ H₂)", "height_Å": 6.2, "bonds_to_the_face": {"C–Cu": {"for_each_molecule": 1.5, "mean_Å": 2.17}, "N–Cu": {"for_each_molecule": 0.2, "mean_Å": 2.19}}, "share_of_the_face_hidden_from_above": 0.98, "widest_opening_from_above_Å": 0.5, "widest_opening_with_one_missing_Å": 5.2, "energy_of_adding_the_first_eV": {"r²SCAN+rVV10": -0.1, "rev-vdW-DF2": 0.21, "optB88-vdW": 0.15, "spread": "0.31 eV (310%)"}, "notes_on_the_results": {"doubts": ["By r²SCAN+rVV10 this form wouldn't be taken up in 100 s at 100 Pa and then stay for a second, between 100 and 300 °C, so the layer may not form.", "At 200 °C, with the inhibitor at 100 Pa and what it gives off at 0.1 Pa, this layer's free energy is about 2.2 eV a cell above that of the clean face, by r²SCAN+rVV10 and a lone molecule's thermal terms. So it would fill only with more of the inhibitor, or less of that gas."]}}, "HfO₂": {"height_Å": 3.5, "bonds_to_the_face": {"Si–O": {"for_each_molecule": 1.0, "mean_Å": 1.66}}, "share_of_the_face_hidden_from_above": 0.76, "widest_opening_from_above_Å": 3.5, "widest_opening_with_one_missing_Å": 5.1, "face's_protons_left_in_the_cell": {"O–H": 5}, "energy_of_adding_the_first_eV": {"r²SCAN+rVV10": -1.02, "rev-vdW-DF2": -0.89, "optB88-vdW": -1.01, "HSE06-D3(BJ)": -1.08, "ωB97M-V": -1.03, "spread": "0.19 eV (19%)"}, "loss_by_heat": {"equation": "C₃H₉OSi* + H* → C₃H₁₀OSi", "top_eV": {"r²SCAN+rVV10": 0.8, "rev-vdW-DF2": 0.73, "optB88-vdW": 0.74, "HSE06-D3(BJ)": 0.8, "ωB97M-V": 0.88, "spread": "0.15 eV (19%)"}, "note": "In r²SCAN+rVV10 its top is crossed far faster than this, and the rate is set by the escape of what leaves.", "reaction_energy_with_the_by_product_adsorbed_eV": {"r²SCAN+rVV10": 0.79, "rev-vdW-DF2": 0.72, "optB88-vdW": 0.72, "HSE06-D3(BJ)": 0.78, "ωB97M-V": 0.82, "spread": "0.10 eV (13%)"}, "reaction_energy_with_the_by_product_in_the_gas_eV": {"r²SCAN+rVV10": 2.28, "rev-vdW-DF2": 2.02, "optB88-vdW": 2.25, "HSE06-D3(BJ)": 2.31, "ωB97M-V": 2.36, "spread": "0.34 eV (15%)"}, "vibrations": "calculated", "log10_rate_per_molecule_per_second": {"r²SCAN+rVV10": [-7.8, -2.8, 0.5], "rev-vdW-DF2": [-4.7, -0.3, 2.6], "optB88-vdW": [-7.4, 0.8], "HSE06-D3(BJ)": [-8.2, -3.1, 0.3], "ωB97M-V": [-8.7, -3.6, -0.1]}}, "loss_by_H₂O": {"equation": "C₃H₉OSi* + H₂O → C₃H₁₀OSi + OH*", "top_eV": {"r²SCAN+rVV10": 0.07, "rev-vdW-DF2": 0.14, "optB88-vdW": 0.12, "HSE06-D3(BJ)": 0.21, "ωB97M-V": 0.15, "spread": "0.14 eV"}, "reaction_energy_with_the_by_product_in_the_gas_eV": {"r²SCAN+rVV10": 0.47, "rev-vdW-DF2": 0.45, "optB88-vdW": 0.6, "HSE06-D3(BJ)": 0.62, "ωB97M-V": 0.55, "spread": "0.17 eV (36%)"}, "vibrations": "calculated", "log10_rate_per_molecule_per_second": {"r²SCAN+rVV10": [0.6, 1.0, 1.1], "rev-vdW-DF2": [0.1, 0.3, 0.5], "optB88-vdW": [0.1, 0.5, 0.7], "HSE06-D3(BJ)": [-0.7, -0.3, 0.0], "ωB97M-V": [-0.4, 0.3, 0.5], "spread": [1.3, 1.3, 1.1]}}}}, "precursor_on_a_full_layer": {"Cu(111)": "It wasn't calculated, since this layer isn't shown to stay at any of these temperatures, by any of the methods.", "HfO₂": {"note": "These take the layer as given, though r²SCAN+rVV10 doesn't show it to stay at 350 °C.", "cell": "1.19 nm², with 141 atoms in the slab and its layer, 1×1 k-points and a cutoff of 540 eV", "not_searched": ["The clean face's reaction Hf(MeCp)₂Me₂ → Hf(MeCp)₂Me* + Me* wasn't searched here."], "whole_molecule": {"held_by": "no bond or hydrogen bond, going by distances", "shortest_distances_Å": {"its Hf to an inhibitor's H": 3.42}, "height_of_its_Hf_above_the_undisturbed_layer's_highest_heavy_atom_Å": 1.2, "bader_charge_of_the_bound_molecule_e": 0.0, "binding_energy_eV": {"r²SCAN+rVV10": -0.75, "rev-vdW-DF2": -0.66, "optB88-vdW": -1.02, "HSE06-D3(BJ)": -0.9, "ωB97M-V": -0.89, "spread": "0.36 eV (48%)"}, "vibrations": "estimated", "desorption": {"log10_prefactor_per_second_at_250_C": 18.4, "log10_rate_constant_per_second": {"r²SCAN+rVV10": [10.8, 12.3, "at once"], "rev-vdW-DF2": [11.9, "at once", "at once"], "optB88-vdW": [7.6, 9.7, 11.0], "HSE06-D3(BJ)": [9.0, 10.8, 12.0], "ωB97M-V": [9.0, 10.8, 12.0], "spread": [4.3, null, null]}}}, "fastest_reaction_by_r²SCAN+rVV10_at_250_C": {"equation": "O–H* + Hf(MeCp)₂Me₂ → O–Hf(MeCp)₂Me* + CH₄", "doubts": ["Some of these results are doubtful; see the notes after them."], "sort": "exchange of its Me with the face's O–H", "lengths_at_its_top_Å": {"O–H, parting": 1.22, "Hf–C, parting": 2.45, "H–C, forming": 1.4, "Hf–O, forming": 2.5}, "barrier_eV": {"rev-vdW-DF2": 2.34, "optB88-vdW": 2.25, "HSE06-D3(BJ)": 2.49, "ωB97M-V": 2.57}, "top_eV": {"optB88-vdW": 1.23, "HSE06-D3(BJ)": 1.59}, "reaction_energy_with_the_by_product_in_the_gas_eV": {"r²SCAN+rVV10": -0.76, "rev-vdW-DF2": -0.73, "optB88-vdW": -1.19, "HSE06-D3(BJ)": -0.86, "ωB97M-V": -0.85, "spread": "0.46 eV (61%)"}, "desorption_barrier_of_the_by_product_eV": {"r²SCAN+rVV10": 0.22, "rev-vdW-DF2": 0.24, "optB88-vdW": 0.32, "HSE06-D3(BJ)": 0.25, "ωB97M-V": 0.25, "spread": "0.10 eV (45%)"}, "vibrations": "estimated", "log10_prefactor_per_second_at_250_C": 12.1, "notes_on_the_results": {"doubts": ["Its saddle wasn't followed down to the reactants and the products.", "The search drew one of the face's own O atoms 2.1 Å up, and the energies include that. No barrier to that was calculated.", "The search drew one of the face's own O atoms 2.2 Å up in the products, and the energies include that. No barrier to that was calculated.", "Other bonds changed too, or an inhibitor was pushed up, and the energies include that."]}}, "log10_rate_of_the_fastest_reaction_per_site_per_second": {"rev-vdW-DF2": [-18.8], "optB88-vdW": [-17.2, -14.4, -12.5], "HSE06-D3(BJ)": [-21.5, -17.9, -15.4]}}}, "precursor_on_a_layer_with_one_molecule_missing": {"Cu(111)": "It wasn't calculated, since this layer isn't shown to stay at any of these temperatures, by any of the methods.", "HfO₂": {"note": "These take the layer as given, though r²SCAN+rVV10 doesn't show it to stay at 350 °C.", "cell": "1.19 nm², with 129 atoms in the slab and its layer, 1×1 k-points and a cutoff of 540 eV", "not_searched": ["The clean face's reaction Hf(MeCp)₂Me₂ → Hf(MeCp)₂Me* + Me* wasn't searched here."], "whole_molecule": {"held_by": "no bond or hydrogen bond, going by distances", "shortest_distances_Å": {"its H to the face's O": 2.31}, "height_of_its_Hf_above_the_undisturbed_layer's_highest_heavy_atom_Å": -0.2, "bader_charge_of_the_bound_molecule_e": -0.01, "binding_energy_eV": {"r²SCAN+rVV10": -1.06, "rev-vdW-DF2": -0.89, "optB88-vdW": -1.33, "HSE06-D3(BJ)": -1.29, "ωB97M-V": -1.24, "spread": "0.44 eV (42%)"}, "vibrations": "estimated", "desorption": {"log10_prefactor_per_second_at_250_C": 18.4, "log10_rate_constant_per_second": {"r²SCAN+rVV10": [7.1, 9.3, 10.7], "rev-vdW-DF2": [9.1, 10.9, 12.1], "optB88-vdW": [3.9, 6.7, 8.6], "HSE06-D3(BJ)": [4.3, 7.0, 8.8], "ωB97M-V": [4.9, 7.5, 9.2], "spread": [5.2, 4.2, 3.5]}}}, "fastest_reaction_by_r²SCAN+rVV10_at_250_C": {"equation": "O–H* + Hf(MeCp)₂Me₂ → O–Hf(MeCp)₂Me* + CH₄", "doubts": ["Some of these results are doubtful; see the notes after them."], "sort": "exchange of its Me with the face's O–H", "lengths_at_its_top_Å": {"O–H, parting": 1.17, "Hf–C, parting": 2.54, "H–C, forming": 1.44, "Hf–O, forming": 2.26}, "barrier_eV": {"r²SCAN+rVV10": 1.42, "rev-vdW-DF2": 1.49, "optB88-vdW": 1.45, "HSE06-D3(BJ)": 1.52, "ωB97M-V": 1.47, "spread": "0.10 eV (7%)"}, "top_eV": {"r²SCAN+rVV10": 0.36, "rev-vdW-DF2": 0.6, "optB88-vdW": 0.13, "HSE06-D3(BJ)": 0.23, "ωB97M-V": 0.23, "spread": "0.47 eV (131%)"}, "reaction_energy_with_the_by_product_in_the_gas_eV": {"r²SCAN+rVV10": -2.27, "rev-vdW-DF2": -2.04, "optB88-vdW": -2.55, "HSE06-D3(BJ)": -2.45, "ωB97M-V": -2.52, "spread": "0.51 eV (22%)"}, "desorption_barrier_of_the_by_product_eV": {"r²SCAN+rVV10": 0.16, "rev-vdW-DF2": 0.15, "optB88-vdW": 0.23, "HSE06-D3(BJ)": 0.17, "ωB97M-V": 0.18, "spread": "0.08 eV (50%)"}, "vibrations": "calculated and estimated", "log10_prefactor_per_second_at_250_C": 11.6, "notes_on_the_results": {"doubts": ["Other bonds changed too, or an inhibitor was pushed up, and the energies include that."]}}, "log10_rate_of_the_fastest_reaction_per_site_per_second": {"r²SCAN+rVV10": [-7.6, -6.7, -6.1], "rev-vdW-DF2": [-10.4, -9.0, -8.0], "optB88-vdW": [-5.2, -4.5, -4.2], "HSE06-D3(BJ)": [-6.2, -5.4, -5.0], "ωB97M-V": [-6.1, -5.4, -5.0], "spread": [5.2, 4.5, 3.8]}, "other_reactions": [{"equation": "O–H* + Hf(MeCp)₂Me₂ → O–Hf(MeCp)Me₂* + MeCpH", "doubts": ["Some of these results are doubtful; see the notes after them."], "r²SCAN+rVV10": {"reaction_energy_with_the_by_product_in_the_gas_eV": -0.02}, "notes_on_the_results": {"doubts": ["Other bonds changed too, or an inhibitor was pushed up, and the energies include that."]}}, {"equation": "O–[C₃H₉Si]* + Hf(MeCp)₂Me₂ → O–Hf(MeCp)₂Me* + [C₃H₉Si]Me, where the inhibitor's group is in square brackets", "doubts": ["Its way in between the inhibitors wasn't followed all the way from the gas, and may have a higher point.", "Some of these results are doubtful; see the notes after them."], "r²SCAN+rVV10": {"reaction_energy_with_the_by_product_in_the_gas_eV": -1.05}, "notes_on_the_results": {"doubts": ["Its saddle wasn't followed down to the reactants and the products."]}}]}}, "comparison": {"about": "These are calculated steps on ideal slabs, and no forecast of whether or where a film grows, even where the methods agree. A rule that we built on such steps called 22 of 50 published cases of selective deposition rightly (44%), where always saying “no selectivity” gets 25. What follows comes from the same states as the rates above. The precursor's uptake is how often an empty site gains it for at least a second. Where the bound molecule stays that long, every collision is assumed to count, less any that a calculated saddle before that state turns back. Otherwise it's the collisions times the chance of its likeliest reaction that leaves its central atom there. It has a range where a product can fall back or carry that atom off, or where the whole molecule, if it ignored its neighbours, would fill most sites but leaves within a second, as the further step that uses that state up takes a second or no time. Where r²SCAN+rVV10 has a by-product leave within that second, its calculated exit is the further step, and gives no range. By our own criterion the inhibitor stays where a lone molecule takes the layer's form within 100 s at 100 Pa, and then can't return to the gas within a second. A form that loses an H to a metal, or an acidic one to a bare metallic nitride's N or a metal's adsorbed O (whose hop to the metal is assumed), stays instead unless it's over 0.2 eV uphill in free energy, with that H adsorbed or gone as H₂ at 0.1 Pa, and always where we lack the H's energy. The layer is then taken to be complete, unless heat removes one of its molecules, or takes one over the top of a scission on a metal (other than a β hydrogen's), within a second, which may only thin it, and the precursor then has no rate. Nor has it where a form that wouldn't last crosses such a top, or loses one of two fragments other than H, sooner than it returns to the gas. Otherwise, where no form stays the surface is taken to be clean, though a few molecules may still break there, and where only another form does, whose layer wasn't calculated, the precursor has no rate. A layer is full by our own cut-off on what a further molecule gains, and a missing molecule's site is as it was before the inhibitor came. Further bonds, cross-links and reactions of a molecule's leftover ligands are left out, and only a few sorts of loss were searched. A form that has given off a by-product is assumed not to return, though on a hydroxylated oxide it might, by taking a neighbouring OH's proton.", "the_inhibitor's_fate": {"Cu(111)": {"r²SCAN+rVV10": ["doesn't stay", "doesn't stay", "doesn't stay"], "rev-vdW-DF2": ["doesn't stay", "doesn't stay", "doesn't stay"], "optB88-vdW": ["doesn't stay", "doesn't stay", "doesn't stay"]}, "HfO₂": {"r²SCAN+rVV10": ["stays", "stays", "thins or decomposes"], "rev-vdW-DF2": ["stays", "stays", "thins or decomposes"], "optB88-vdW": ["stays", "stays", "thins or decomposes"], "HSE06-D3(BJ)": ["stays", "stays", "thins or decomposes"], "ωB97M-V": ["stays", "stays", "stays"]}}, "log10_of_the_precursor's_uptake_on_Cu(111)_over_that_on_HfO₂": {"without the inhibitor": {"r²SCAN+rVV10": ["-4.6 to 1.5", "-2.0 to 0.4", "-1.3 to 0.5"], "rev-vdW-DF2": ["-5.4 to -2.3", "-3.9 to -1.7", "-2.8 to -1.3"], "optB88-vdW": ["-8.4 to -4.9", "-6.3 to -3.9", "-4.9 to -3.1"], "spread": [6.4, 4.3, 3.6]}}, "at_250_C": {"the inhibitor": "By r²SCAN+rVV10, on Cu(111) the inhibitor doesn't stay, and on HfO₂ it stays. On HfO₂ heat removes a better-held molecule of the layer in about 10^3 s (C₃H₉OSi* + H* → C₃H₁₀OSi, +2.3 eV). What that leaves can differ from the calculated gap. On HfO₂ H₂O removes a better-held molecule of the layer in about 10^-1 s (C₃H₉OSi* + H₂O → C₃H₁₀OSi + OH*, +0.5 eV). What that leaves can differ from the calculated gap. On HfO₂ one more molecule would still lower the free energy, by about 0.8 eV, so a real layer is probably denser, and may block better. The film's own surface is like HfO₂, so in this model further doses of the inhibitor would fare on the film as they do there.", "without the inhibitor": "By r²SCAN+rVV10, on Cu(111) the precursor is taken up by reacting (Hf(MeCp)₂Me₂ → C₁₄H₁₉Hf* + H*, by C–H scission), at about 10^0 s⁻¹, or at about 10^2 s⁻¹ if the product of another path (Hf(MeCp)₂Me₂ → Hf(MeCp)₂Me* + Me*), which can fall back, is used up at once. On Cu(111) that holds only if the H that it loses doesn't return. On HfO₂ the precursor is taken up by reacting (O–H* + Hf(MeCp)₂Me₂ → O–Hf(MeCp)₂Me* + CH₄), at very roughly 10^2 s⁻¹. On HfO₂ the top is approximate, so the rate is rough. On HfO₂ part of that reaction's way has no calculated top, so the rate may be too high. Its calculated uptake is left undecided between the two by r²SCAN+rVV10, but at least tenfold faster on HfO₂ by rev-vdW-DF2 and optB88-vdW."}}, "run_times": {"about": "Measured hours of all the calculations that this pair draws on, most of which other records share. A card is a GPU.", "programs": ["dft", "dft", "PET-MAD-S 1.6.0", "simple-dftd3 1.7"], "r²SCAN+rVV10": {"core_hours": 2903.06, "card_hours": 0.17}, "rev-vdW-DF2": {"core_hours": 180.46}, "optB88-vdW": {"core_hours": 172.01}, "HSE06-D3(BJ)": {"core_hours": 57.04, "card_hours": 0.3}, "ωB97M-V": {"core_hours": 258.28, "card_hours": 0.71}, "searches, and other runs": {"core_hours": 764.26, "card_hours": 0.31}}}